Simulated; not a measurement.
{"formula": "Sc4AuSnN", "space_group": "Cmcm", "property": "orbital make-up of the electronic states", "method": {"name": "r²SCAN, with Löwdin's projections of the states", "program": "our DFT code", "known_error": "In our tests on 61 crystals, our DFT code and VASP agreed within 0.05 eV on a centre and 1 point on a share nine times in ten, but another choice of orbitals often changes a share by 10 to 60% of itself, and typically moves a centre by 0.1 eV, or by 0.3 for an early metal's d and 0.7 for a metal's p."}, "notes": ["Our DFT code projects the states on free atoms' orbitals, made orthogonal by Löwdin's method, and our own script averages over energy, so counts and shares are approximate.", "A shell's centre is the mean energy of the middle 80% of its filled states, over all its element's atoms, and its marks are the means around their 10% and 90% points. Its count includes its share of the bonds, so a formally empty shell has one too.", "What a shell has below the lowest energy that is counted, as in the 2s bands of N, O and F, is left out, so its count can be short.", "Energies are from the Fermi level, and states are counted down to −12 eV, or −17 for Sn 5s. A shell may have gaps between its marks, so its centre is a mean and needn't be a level. Weight in a distant band can pull a mark far out, and the centre too.", "Densities of states are of both spins, and are converged to about 5%, except beside narrow peaks and in dips. Those at the Fermi level are averaged over about 0.1 eV, so beside a steep edge they take in its tail.", "The rest of the states lies in shells that aren't named, such as most elements' outer s, or in no orbital, as between the atoms. Most metals' empty p shells aren't projected on, so their neighbours' counts and shares take in part of that weight.", "The d shell of Sc is wide enough to take in part of the neighbours' states, so its weight in the filled states and at the Fermi level can be too high.", "These states are calculated without spin–orbit coupling, which would split Au 5d and Sn 5p."], "values": {"filled_shells": {"Sc 3d": {"electrons_per_atom": 1.8, "centre_eV": -2.15, "lower_mark_eV": -5.3, "upper_mark_eV": -0.3}, "Au 5d": {"electrons_per_atom": 9.6, "centre_eV": -4.99, "lower_mark_eV": -5.3, "upper_mark_eV": -4.4}, "Sn 5s": {"electrons_per_atom": 1.4, "centre_eV": -7.77, "lower_mark_eV": -8.3, "upper_mark_eV": -5.3}, "Sn 5p": {"electrons_per_atom": 3.5, "centre_eV": -2.14, "lower_mark_eV": -4.1, "upper_mark_eV": -1.2}, "N 2p": {"electrons_per_atom": 4.2, "centre_eV": -4.15, "lower_mark_eV": -5.4, "upper_mark_eV": -2.9}}, "states_at_the_fermi_level_per_eV_per_atom": 0.55, "mean_states_per_eV_per_atom_in_ranges_from_the_fermi_level": {"−1.5 to 0 eV": 0.47, "−0.3 to 0 eV": 0.43, "0 to 0.3 eV": 0.65, "0 to 1.5 eV": 0.67}, "shares_at_the_fermi_level_percent": {"Sc 3d": 76, "Sn 5p": 3, "Au 5d": 2, "N 2p": 1, "the rest": 18}, "states_at_the_fermi_level_per_eV_per_atom_of_its_element": {"Sc 3d": 0.73, "Au 5d": 0.067, "Sn 5s": 0.004, "Sn 5p": 0.13, "N 2p": 0.03}}, "structure": {"cell": {"a": 6.193, "b": 14.28, "c": 6.177}, "sites": [["Sc", "4c", 0, 0.0774, 0.25], ["Sc", "4c", 0, 0.4068, 0.25], ["Sc", "8d", 0.25, 0.25, 0], ["Au", "4c", 0, 0.8836, 0.25], ["Sn", "4c", 0, 0.6085, 0.25], ["N", "4c", 0, 0.25, 0.25]], "relaxed_in": "r²SCAN", "starting_structure": "a calculated one from the Alexandria database"}, "ground_state": {"method": "r²SCAN", "program": "our DFT code", "energy_above_hull_meV_per_atom": 85, "magnetic_order": "none"}, "notes_on_the_results": {"notes": ["Within 1.5 eV of the Fermi level the density of states, per eV and atom and averaged over about 0.1 eV, is highest (1.22) at −0.55 eV. It stays above half of that from −0.72 to −0.28 eV. Within 1.5 eV of the Fermi level it is lowest (0.051) at −0.95 eV."]}, "run_times": {"this_property": ["Our DFT code, r²SCAN single point with density of states (14 atoms, 6×6×6 k-mesh, 1,584-point k-mesh for the density of states): 58 s on 16 vCPUs (Intel Xeon)."]}}